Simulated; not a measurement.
{"guest": "H", "face": "TiSi(210)", "about": "H on the face and between the atoms under it. That bears on whether it gathers at the face of a growing film of TiSi, or is buried in it. The face was cut from the crystal with a = 6.52, b = 3.63, c = 4.99 Å, with Si and Ti outermost.", "coverage": "10 H atoms in the cell, or 10.3 on each nm². One goes under the face while the others stay on their sites.", "method": "Plane-wave PAW DFT in VASP 6.6.1, with its usual datasets at 450 eV. rev-vdW-DF2 made the structures, from the proposals of the learned potential PET-MAD. RPBE, BEEF-vdW and r²SCAN+rVV10 are single points on those, with all lengths scaled to each one's own lattice. The face is an ideal one, in a small cell with no other defect, and energies are electronic unless they say otherwise. The slab is Ti40Si40, 10.6 Å thick with its lowest 24 atoms held, in a cell of 0.97 nm² by 24 Å. Its k-mesh is 2×2 shifted for structures and 3×4 shifted for energies, which are extrapolated from a Gaussian smearing of 0.2 eV, and have a dipole correction. The slab's runs have no spin, and each state was tested for a magnet from one start in rev-vdW-DF2. Against rev-vdW-DF2's, lengths are +1.0% in RPBE, +0.1% in BEEF-vdW, -0.2% in r²SCAN+rVV10. A depth is measured from the surface that a ball of radius 4 Å traces as it rolls over the film's nuclei. An atom is on the face where that is negative, shallow down to 2.15 Å, and deep from there to 4.3 Å.", "search": "PET-MAD relaxed 64 layers on the lone atom's sites, and DFT 3 of them. The layer is the lowest whose atoms all stay apart and on the face. The atom that goes under is PET-MAD's most weakly bound, among those whose removal moves no other by over 0.9 Å, if there are any. PET-MAD relaxed 480 starts of that atom, on the face and under it, and found 66 minima that leave the other atoms on their sites. DFT relaxed the lowest few of each zone, and also started in up to three shallow holes where PET-MAD has no minimum. A zone's state is the lowest that ended there. Any structure in which whole planes of the film had slid was set aside, even if lower, since these values are for the unfaulted film. PET-MAD then tried 96 bands between near minima, and 48 pushes of the atom. A top is the highest saddle that DFT converged on the lowest route that was found between two states, and was followed down on both sides. A route may begin at any site on the face whose depth is less than −0.8 Å, since moves along the face are taken to be easier. A lower state or route may exist, and a hop this near the face needn't have the bulk's barrier.", "known_errors": ["Our check against measurements, mostly quoted ones, had only lone atoms in pure metals, with no halogen and only two on a lattice site. It added the interstitials' zero-point energies. For the deepest H's energy against the enthalpy of solution in the bulk, in 14 cases (H), rev-vdW-DF2 was off by a mean 0.11 eV (24% of their mean size), and by 21% in the changes between them, which met our mark. The first figure is 42% in RPBE, 52% in BEEF-vdW and 23% in r²SCAN+rVV10. For the face's state against the deepest, beside the enthalpy of segregation, in 15 cases (C, S, Si and H), rev-vdW-DF2 was off by a mean 0.29 eV (23% of their mean size), and by 56% in the changes between them, which missed our mark. The first figure is 25% in RPBE, 25% in BEEF-vdW and 30% in r²SCAN+rVV10. Those on a lattice site were off by 0.70 eV (50%) and 0.75 eV (79%), against measurements that we had marked beforehand as weak.", "For the barriers against measured ones, most of which are of diffusion in the bulk and were set beside the inner hop's, in 15 cases (C, H, N and O), rev-vdW-DF2 was off by a mean 0.24 eV (18% of their mean size), and by 34% in the changes between them, which missed our mark. The first figure is 17% in RPBE, 19% in BEEF-vdW and 19% in r²SCAN+rVV10.", "In random samples, the differences between a case's states and tops moved by a mean 0.01 eV (1% of their mean size) and at most 0.10 eV, in 174 cases, with two more k-points each way in rev-vdW-DF2. Lone atoms' formation energies then moved by a mean 0.01 eV (1% of their mean size) and at most 0.14 eV, in 171 cases. The Bader charges' grid wasn't tested.", "Our DFT code, a second code with its own datasets, differed on the energies between states and tops by a mean 0.02 eV (1% of their mean size) and at most 0.14 eV, in 122 cases, and in r²SCAN+rVV10 by a mean 0.02 eV (1% of their mean size) and at most 0.15 eV, in 122 cases. It didn't repeat the formation energies.", "On lattice sites, a larger slab moved those differences in rev-vdW-DF2 by a mean 0.11 eV (13% of their mean size) and at most 0.53 eV, in 18 cases, and the formation energies by a mean 0.09 eV (5% of their mean size) and at most 0.59 eV, in 20 cases.", "Between the atoms, a larger slab moved those differences in rev-vdW-DF2 by a mean 0.08 eV (4% of their mean size) and at most 0.37 eV, in 9 cases, and the formation energies by a mean 0.05 eV (4% of their mean size) and at most 0.20 eV, in 9 cases.", "With three times the starts, on the same potential, 1 of 119 states and 1 of 15 tops were new or over 0.05 eV lower."], "states": {"on the face": {"mean_formation_energy_eV": {"from": "½ H2, in the gas", "rev-vdW-DF2": -0.13, "RPBE": 0.03, "BEEF-vdW": 0.03, "r²SCAN+rVV10": -0.14, "range": "0.17 eV, of values near zero", "signs": "too near zero to tell"}, "in_rev-vdW-DF2": {"depth_Å": -1.47, "height_over_the_clean_face's_outermost_atoms_Å": 1.08, "nearest_neighbours_Å": {"Si": [1.63], "Ti": [2.02]}, "nearest_other_guest_Å": 2.28, "bader_charge_e": -0.58, "largest_move_of_a_film_atom_Å": 0.26, "strain_energy_of_the_film_without_its_guests_on_the_structures_mesh_eV": 0.73, "wavenumbers_cm-1": "660 750 1445", "it_and_its_neighbours_Å": "H 0.00 0.00 1.08; Si -1.10 -0.44 -0.03; Ti 1.44 -0.21 -0.32; H 4.43 1.96 1.08; H -5.14 -0.89 0.33; H 0.91 3.76 0.48; H -2.65 0.23 0.55; H 0.84 -1.96 0.28; H -3.97 2.56 0.57; H 2.03 1.41 0.57; H -2.17 4.16 1.10; H -1.31 -4.12 0.49"}}, "shallow": {"energy_over_that_on_the_face_eV": {"rev-vdW-DF2": -0.02, "RPBE": 0.05, "BEEF-vdW": 0.08, "r²SCAN+rVV10": 0.0, "range": "0.10 eV, of values near zero", "signs": "too near zero to tell"}, "in_rev-vdW-DF2": {"depth_Å": 0.88, "height_over_the_clean_face's_outermost_atoms_Å": -1.78, "nearest_neighbours_Å": {"Ti": [1.94, 1.95, 1.97, 1.99], "H": [2.28]}, "nearest_other_guest_Å": 2.28, "bader_charge_e": -0.55, "largest_move_of_a_film_atom_Å": 0.27, "strain_energy_of_the_film_without_its_guests_on_the_structures_mesh_eV": 0.63, "wavenumbers_cm-1": "965 1024 1090", "it_and_its_neighbours_Å": "H 0.00 0.00 -1.78; Ti 1.35 -1.04 -0.85; Ti -1.39 0.29 -0.44; Ti -1.05 -0.93 -3.15; Ti 0.91 1.51 -2.68; H 0.28 -0.10 0.49; H 3.81 -1.93 1.08; H 0.63 4.12 0.32; H -3.39 -3.66 0.44; H -4.33 3.08 0.31; H -4.61 -1.31 0.58; H 1.42 -2.49 0.56; H -2.79 0.27 1.09; H 4.46 0.88 0.50"}}, "deep": {"energy_over_that_on_the_face_eV": {"rev-vdW-DF2": 0.13, "RPBE": 0.19, "BEEF-vdW": 0.22, "r²SCAN+rVV10": 0.15, "range": "0.09 eV, 52% of their mean size", "signs": "agree"}, "in_rev-vdW-DF2": {"depth_Å": 3.33, "height_over_the_clean_face's_outermost_atoms_Å": -4.15, "nearest_neighbours_Å": {"Ti": [1.95, 1.98, 2.01, 2.05]}, "nearest_other_guest_Å": 4.66, "bader_charge_e": -0.52, "largest_move_of_a_film_atom_Å": 0.28, "strain_energy_of_the_film_without_its_guests_on_the_structures_mesh_eV": 0.69, "wavenumbers_cm-1": "753 933 1075", "it_and_its_neighbours_Å": "H 0.00 0.00 -4.15; Ti 1.29 0.29 -2.71; Ti -0.03 -1.74 -5.10; Ti -1.78 0.13 -3.21; Ti 0.57 1.35 -5.59; H -4.11 2.43 1.09; H -2.75 -0.42 0.34; H 3.29 4.24 0.49; H -0.35 0.72 0.44; H 3.27 -1.44 0.31; H -1.59 3.05 0.59; H 4.43 1.88 0.57; H 0.22 4.64 1.10; H 1.07 -3.63 0.51"}}}, "barriers": {"rates": "By transition-state theory for one atom, at kT/h over the highest in free energy of the top and the two states, with no tunnelling or count of equivalent paths. Only that atom vibrates, harmonically and as in rev-vdW-DF2, with modes under 50 cm⁻¹ raised to that. At a top it has the two modes across its own motion.", "°C": [200, 300, 400], "from the face to the shallow state": {"route": "PET-MAD's route has 4 saddles, of which DFT tried the highest 4. DFT tried the tops of 2 routes.", "inward": {"barrier_eV": {"rev-vdW-DF2": 0.6, "RPBE": 0.62, "BEEF-vdW": 0.67, "r²SCAN+rVV10": 0.66, "range": "0.07 eV, 11% of their mean size"}, "rev-vdW-DF2_zero_point_change_to_the_top_eV": 0.02, "rev-vdW-DF2_prefactor_at_300_°C_per_s": "8.3e+12", "log10_rate_constant_per_s": {"rev-vdW-DF2": [6.3, 7.5, 8.3], "RPBE": [6.0, 7.3, 8.1], "BEEF-vdW": [5.6, 6.9, 7.8], "r²SCAN+rVV10": [5.7, 7.0, 7.9], "range": [0.7, 0.6, 0.5]}}, "outward": {"barrier_eV": {"rev-vdW-DF2": 0.62, "RPBE": 0.57, "BEEF-vdW": 0.58, "r²SCAN+rVV10": 0.65, "range": "0.08 eV, 13% of their mean size"}, "rev-vdW-DF2_zero_point_change_to_the_top_eV": 0.0, "rev-vdW-DF2_prefactor_at_300_°C_per_s": "9.8e+12", "log10_rate_constant_per_s": {"rev-vdW-DF2": [6.3, 7.5, 8.4], "RPBE": [6.8, 7.9, 8.7], "BEEF-vdW": [6.7, 7.8, 8.6], "r²SCAN+rVV10": [6.0, 7.2, 8.1], "range": [0.8, 0.7, 0.6]}}, "top_in_rev-vdW-DF2": {"depth_Å": -0.28, "height_over_the_clean_face's_outermost_atoms_Å": -0.41, "nearest_neighbours_Å": {"Si": [1.63], "Ti": [1.81, 1.81]}, "nearest_other_guest_Å": 2.31, "bader_charge_e": -0.75, "largest_move_of_a_film_atom_Å": 0.31, "strain_energy_of_the_film_without_its_guests_on_the_structures_mesh_eV": 0.89, "wavenumbers_cm-1": "1375 1763", "it_and_its_neighbours_Å": "H 0.00 0.00 -0.41; Si 0.59 1.36 0.27; Ti -1.80 0.16 -0.36; Ti 1.14 -1.34 -0.85; H 3.51 -2.19 1.09; H 0.32 3.81 0.38; H -1.19 1.70 0.60; H -3.70 -3.90 0.45; H -4.63 2.83 0.28; H -4.95 -1.55 0.59; H 1.10 -2.73 0.56; H -3.19 0.16 1.10; H 4.07 0.67 0.44"}, "minima_on_its_two_sides_in_rev-vdW-DF2": {"outer": {"is": "with a further guest on another site", "depth_Å": -1.36, "eV_against_the_top_on_the_structures_mesh": -0.56}, "inner": {"is": "with a further guest on another site", "depth_Å": 0.97, "eV_against_the_top_on_the_structures_mesh": -0.54}}}, "from the shallow state to the deep state": {"route": "PET-MAD's route has 10 saddles, of which DFT tried the highest 4. DFT tried the tops of 2 routes.", "inward": {"barrier_eV": {"rev-vdW-DF2": 0.89, "RPBE": 0.83, "BEEF-vdW": 0.88, "r²SCAN+rVV10": 0.91, "range": "0.08 eV, 9% of their mean size"}, "rev-vdW-DF2_zero_point_change_to_the_top_eV": 0.0, "rev-vdW-DF2_prefactor_at_300_°C_per_s": "1.0e+13", "log10_rate_constant_per_s": {"rev-vdW-DF2": [3.4, 5.2, 6.4], "RPBE": [4.1, 5.7, 6.8], "BEEF-vdW": [3.6, 5.3, 6.5], "r²SCAN+rVV10": [3.2, 5.0, 6.2], "range": [0.9, 0.7, 0.6]}}, "outward": {"barrier_eV": {"rev-vdW-DF2": 0.75, "RPBE": 0.69, "BEEF-vdW": 0.74, "r²SCAN+rVV10": 0.77, "range": "0.08 eV, 11% of their mean size"}, "rev-vdW-DF2_zero_point_change_to_the_top_eV": 0.02, "rev-vdW-DF2_prefactor_at_300_°C_per_s": "9.4e+12", "log10_rate_constant_per_s": {"rev-vdW-DF2": [4.7, 6.2, 7.3], "RPBE": [5.3, 6.7, 7.7], "BEEF-vdW": [4.8, 6.3, 7.3], "r²SCAN+rVV10": [4.6, 6.1, 7.1], "range": [0.7, 0.6, 0.6]}}, "top_in_rev-vdW-DF2": {"depth_Å": 2.05, "height_over_the_clean_face's_outermost_atoms_Å": -2.81, "nearest_neighbours_Å": {"Si": [1.72], "Ti": [1.72, 1.72]}, "nearest_other_guest_Å": 3.66, "bader_charge_e": -0.66, "largest_move_of_a_film_atom_Å": 0.22, "strain_energy_of_the_film_without_its_guests_on_the_structures_mesh_eV": 0.77, "wavenumbers_cm-1": "963 2125", "it_and_its_neighbours_Å": "H 0.00 0.00 -2.81; Si 0.05 -1.69 -2.51; Ti -1.64 0.33 -3.20; Ti 1.64 0.50 -2.66; H -3.88 2.61 1.10; H -2.51 -0.25 0.31; H -2.88 -4.45 0.49; H 0.81 -1.26 0.53; H 3.44 -1.22 0.37; H -1.35 3.27 0.60; H 4.65 2.09 0.56; H 0.45 4.83 1.11; H 1.33 -3.47 0.51"}, "minima_on_its_two_sides_in_rev-vdW-DF2": {"outer": {"is": "with a further guest on another site", "depth_Å": 0.9, "eV_against_the_top_on_the_structures_mesh": -0.71}, "inner": {"is": "with a further guest on another site", "depth_Å": 3.32, "eV_against_the_top_on_the_structures_mesh": -0.64}}}}, "run_times": ["rev-vdW-DF2 single points on a crystal at several volumes in VASP (8 atoms): 549 s on 16 vCPUs (Intel Xeon).", "RPBE single points on a crystal at several volumes in VASP (8 atoms): 211 s on 16 vCPUs (Intel Xeon).", "BEEF-vdW single points on a crystal at several volumes in VASP (8 atoms): 566 s on 16 vCPUs (Intel Xeon).", "r²SCAN+rVV10 single points on a crystal at several volumes in VASP (8 atoms): 863 s on 16 vCPUs (AMD EPYC).", "a search with the learned potential PET-MAD, 9 runs (80 to 90 atoms): 21 to 3,511 s each on 16 vCPUs (AMD EPYC, Intel Xeon).", "rev-vdW-DF2 relaxation of a slab in VASP, with the learned potential PET-MAD choosing the steps, 23 runs (80 to 90 atoms): 668 to 2,042 s each on 16 vCPUs (AMD EPYC, Intel Xeon).", "rev-vdW-DF2 single point on a slab in VASP, with Bader's charges by critic2, 10 runs (80 to 90 atoms): 1,040 to 4,116 s each on 16 vCPUs (AMD EPYC, Intel Xeon).", "RPBE, BEEF-vdW and r²SCAN+rVV10 single points on a slab in VASP, 6 runs (80 to 90 atoms): 4,441 to 10,522 s each on 16 vCPUs (AMD EPYC, Intel Xeon).", "rev-vdW-DF2 test for spin in VASP (80 atoms): 1,394 s on 16 vCPUs (AMD EPYC).", "rev-vdW-DF2 test for spin, force constants of a guest, and single point without it in VASP, 5 runs (90 atoms): 2,369 to 4,001 s each on 16 vCPUs (AMD EPYC, Intel Xeon).", "rev-vdW-DF2 search for a saddle in VASP, with the learned potential PET-MAD choosing the steps, 10 runs (90 atoms): 1,146 to 3,608 s each on 16 vCPUs (AMD EPYC, Intel Xeon).", "rev-vdW-DF2 relaxations from a saddle's two sides in VASP, with the learned potential PET-MAD choosing the steps, 2 runs (90 atoms): 2,430 to 3,643 s each on 16 vCPUs (AMD EPYC, Intel Xeon).", "rev-vdW-DF2 relaxation of a molecule, and its single points in four functionals, in VASP (2 atoms): 132 s on 16 vCPUs (AMD EPYC)."]}